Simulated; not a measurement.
{"subject": "Segregation of F to the coincidence interface of Mo(110) with N-terminated TiN(111)", "series": ["Guests at the coincidence interface of Mo(110) with N-terminated TiN(111), in which the guest changes", "F at the interfaces of Mo (bcc), in which the other material or the faces that meet changes"], "method": "Plane-wave PAW r²SCAN, at a cutoff of 570 eV, with no spin–orbit coupling, zero-point energy or entropy. The periodic cell has 174 sites and one guest for every 0.98 nm² of the interface, 7.7 Å from its images. Its size is fixed, and its second interface, whose atoms are held, is 12.5 Å away across the Mo. The learned potential PET-MAD proposed forms at the interface from 102 starts. r²SCAN relaxed 9 of those forms, mostly the likeliest to be lowest. The perfect crystal, in a cell of 128 sites, was searched likewise. The starts had the guest both on sites and in holes, and an atom that it replaces goes to the perfect crystal. A guest beside a vacancy wasn't tried, and a large one may lie lower there. Nor was it tried on the sites of the TiN or inside that, where it may lie lower. Relaxations ran to 0.015 eV/Å, looser than the program's default, on 4 k-points with a Gaussian smearing of 0.25 eV. Each energy is a single point on 27 k-points, at a smearing of 0.15 eV, with a search for lower electronic states, extrapolated to no smearing. In those the program solves a few k-points and interpolates to the rest, which isn't its default, and the search's trials take a coarser mesh. The other cells' meshes are about as dense. The other methods are such single points on r²SCAN's lowest structures, scaled to their own volume of Mo: PBEsol (510 eV, lengths × 0.9932) and RPBE (510 eV, lengths × 1.008). Neighbours are an element's atoms up to 1.25 times as far as its nearest. A segregation energy is a form's energy less that of the guest's lowest form in the perfect crystal, so a negative one means that the interface binds it. Whether the guest would dissolve or precipitate isn't tested.", "known_errors": "In our tests on 6 cases at interfaces, twice the area moved the lowest segregation energy by 0.04 eV on average (8% of the mean size, and at most 0.11 eV), and the change in the work of separation by 0.07 eV on average (8% of the mean size, and at most 0.18 eV). Harder searches on other potentials found a form over 0.05 eV lower, in the bulk or at the interface, in none of 20 random cases, and on the faces in 4 of 20. None of those tests had a compound wire or SiO2. ", "lab_check": "Too few measurements could be compared to pass or fail our segregation energies at interfaces. Against the only one, a loosely measured enthalpy at Al's interface with Al₂O₃, r²SCAN bound the guest too weakly, by 57% of the measured size.", "clean_interface": {"method": "r²SCAN", "surface_cells_of_wire_and_partner": [14, 13], "angle_between_their_shortest_lattice_vectors_deg": 0.8, "wire_strain_percent": 0, "partner_principal_strains_percent": [0.2, -2.7], "wire_thickness_A": 12.5, "partner_thickness_A": 8.9, "wire_atoms_in_a_full_layer": 14, "wire_atoms_added_at_the_interface": -1, "wires_outer_layers": [{"atoms": 13, "spacing_from_the_partners_first_layer_A": 1.27}], "pairs_across_the_interface": {"Mo-N": {"shortest_A": 2.07, "within_2.7_A": {"pairs_per_nm2": 39.7, "mean_A": 2.13}}, "Mo-Ti": {"shortest_A": 2.92, "within_3.77_A": {"pairs_per_nm2": 39.7, "mean_A": 3.05}}}, "work_of_separation_J_m2": 5.24, "parted_face": "The faces keep the interface's own arrangement or number of atoms, so they aren't both perfect.", "work_of_adhesion_against_a_perfect_face_J_m2": 4.75, "work_of_parting_one_layer_within_the_wire_J_m2": 5.84, "found_by": "learned potentials' searches over translations and the number of the wire's atoms, with the lowest forms relaxed in r²SCAN. The orientation and termination were chosen, and the interface was kept sharp."}, "in_the_perfect_crystal": [{"form": "in place of Mo", "r²SCAN": {"site_without_the_guest": {"neighbours": "14 Mo at a mean 2.91 Å", "Voronoi_volume_A3": 15.6}, "guest_off_that_site_A": 1.08, "guest_to_neighbours_A": {"Mo": [2.16, 2.32, 2.32, 2.33, 2.33]}, "guest_Voronoi_volume_A3": 14.8, "largest_move_of_the_host_A": 0.09, "guest_Bader_charge_e": -0.79}}, {"form": "interstitial", "r²SCAN": {"nearest_site_of_the_clean_cell_A": 1.76, "guest_to_neighbours_A": {"Mo": [2.03, 2.03, 2.03, 2.03]}, "guest_Voronoi_volume_A3": 11.0, "largest_move_of_the_host_A": 0.28, "guest_Bader_charge_e": -0.82, "above_the_lowest_eV": 0.34}}], "at_the_interface": [{"form": "in place of Mo, 1.3 Å from the plane", "such_places_per_nm2": 1.02, "r²SCAN": {"site_without_the_guest": {"neighbours": "3 N at a mean 2.12 Å and 8 Mo at a mean 2.91 Å", "Voronoi_volume_A3": 13.5}, "guest_off_that_site_A": 0.72, "guest_to_neighbours_A": {"Mo": [2.07, 2.09], "N": [2.62, 2.65, 2.7]}, "guest_Voronoi_volume_A3": 14.1, "largest_move_of_the_host_A": 0.15, "guest_Bader_charge_e": -0.75, "segregation_energy_eV": -2.43}}, {"form": "in place of Mo, 1.4 Å from the plane", "such_places_per_nm2": 1.02, "r²SCAN": {"site_without_the_guest": {"neighbours": "3 N at a mean 2.12 Å and 8 Mo at a mean 2.91 Å", "Voronoi_volume_A3": 13.6}, "guest_off_that_site_A": 0.76, "guest_to_neighbours_A": {"Mo": [2.06, 2.1], "N": [2.58, 2.64, 2.75]}, "guest_Voronoi_volume_A3": 14.0, "largest_move_of_the_host_A": 0.16, "guest_Bader_charge_e": -0.75, "segregation_energy_eV": -2.38}}, {"form": "in place of Mo, 1.3 Å from the plane", "such_places_per_nm2": 1.02, "r²SCAN": {"site_without_the_guest": {"neighbours": "3 N at a mean 2.12 Å and 9 Mo at a mean 2.94 Å", "Voronoi_volume_A3": 13.5}, "guest_off_that_site_A": 0.73, "guest_to_neighbours_A": {"Mo": [2.07, 2.09], "N": [2.65, 2.67, 2.67]}, "guest_Voronoi_volume_A3": 14.1, "largest_move_of_the_host_A": 0.18, "guest_Bader_charge_e": -0.75, "segregation_energy_eV": -2.37}}, {"form": "in place of Mo, 1.4 Å from the plane", "such_places_per_nm2": 1.02, "r²SCAN": {"site_without_the_guest": {"neighbours": "3 N at a mean 2.12 Å and 9 Mo at a mean 2.95 Å", "Voronoi_volume_A3": 13.5}, "guest_off_that_site_A": 0.82, "guest_to_neighbours_A": {"Mo": [2.06, 2.1], "N": [2.56, 2.62, 2.8]}, "guest_Voronoi_volume_A3": 14.0, "largest_move_of_the_host_A": 0.2, "guest_Bader_charge_e": -0.75, "segregation_energy_eV": -2.27}}, {"form": "interstitial, 1.2 Å from the plane", "such_places_per_nm2": 1.02, "r²SCAN": {"nearest_site_of_the_clean_cell_A": 1.77, "guest_to_neighbours_A": {"Mo": [2.06, 2.07, 2.09, 2.12], "N": [2.46, 2.51, 2.62]}, "guest_Voronoi_volume_A3": 11.2, "largest_move_of_the_host_A": 0.33, "guest_Bader_charge_e": -0.81, "segregation_energy_eV": -1.87}}, {"form": "interstitial, 1.4 Å from the plane", "such_places_per_nm2": 1.02, "r²SCAN": {"nearest_site_of_the_clean_cell_A": 1.81, "guest_to_neighbours_A": {"Mo": [2.1, 2.11, 2.21, 2.23, 2.23], "N": [2.64, 2.65, 2.66]}, "guest_Voronoi_volume_A3": 10.8, "largest_move_of_the_host_A": 0.31, "guest_Bader_charge_e": -0.81, "segregation_energy_eV": -1.78}}, {"form": "in place of Mo, 1.6 Å from the plane (the tightest site)", "such_places_per_nm2": 1.02, "r²SCAN": {"site_without_the_guest": {"neighbours": "3 N at a mean 2.13 Å and 10 Mo at a mean 2.96 Å", "Voronoi_volume_A3": 13.3}, "guest_off_that_site_A": 1.0, "guest_to_neighbours_A": {"Mo": [2.14, 2.14, 2.16], "N": [2.66, 2.91, 3.01]}, "guest_Voronoi_volume_A3": 13.8, "largest_move_of_the_host_A": 0.17, "guest_Bader_charge_e": -0.75, "segregation_energy_eV": -1.76}}, {"form": "in place of Mo, 2.6 Å from the plane (the roomiest site)", "such_places_per_nm2": 1.02, "r²SCAN": {"site_without_the_guest": {"neighbours": "12 Mo at a mean 2.89 Å and 3 N at a mean 4.04 Å", "Voronoi_volume_A3": 16.3}, "guest_off_that_site_A": 0.91, "guest_to_neighbours_A": {"Mo": [2.05, 2.13, 2.26]}, "guest_Voronoi_volume_A3": 15.9, "largest_move_of_the_host_A": 0.15, "guest_Bader_charge_e": -0.77, "segregation_energy_eV": -0.71}}], "lowest_form": {"segregation_energy_eV": {"r²SCAN": -2.43, "PBEsol": -2.02, "RPBE": -2.31}, "agreement": "The methods agree on the sign. In r²SCAN, PBEsol and RPBE the interface binds the guest. They span 0.41 eV, or 17% of the largest."}, "cohesion": {"method": "The cell is parted between its two materials by 13 Å of vacuum, with a dipole correction, and relaxed. The change in the work of separation is the guest's energy on the faces less that in its lowest form at the interface (Rice and Wang's measure), so a positive one strengthens it and a negative one embrittles it. This is ideal brittle parting, with no plasticity, and it matters only as far as the guest gathers there. r²SCAN relaxed 9 forms on the faces, all but one from the potential. Some places that would also draw an added Mo atom out of the perfect crystal aren't counted for an added guest. The two materials stay joined at the cell's second interface.", "lab_check": "This sort missed its lab check, of the sign of a guest's effect on adhesion. With the guest in the lowest form that counted on either face, r²SCAN (in some cases r²SCAN+rVV10) had the right sign in 12 of 13 cases where it lowers a measured adhesion, and in 6 of 11 where it raises one (3 of 11 before we found values on oxides' faces unsound, and stopped counting them). With the guest kept on the wire's face those were 9 of 13 and 9 of 11. Most of the measurements are loose, and a bare face can be far more reactive than a real one.", "doubts": ["Some of these results are doubtful; see the notes after them."], "with_the_guest_on_the_face_of_the_wire": {"form": "added, 1.4 Å beyond the outermost plane of the face of Mo", "r²SCAN": {"guest_to_neighbours_A": {"Mo": [2.09, 2.12]}, "largest_move_of_the_host_A": 0.1, "guest_Bader_charge_e": -0.74, "change_in_work_function_eV": 0.07, "segregation_energy_eV": -5.87}, "change_in_work_of_separation_eV_per_guest": {"r²SCAN": -3.44, "PBEsol": -3.77, "RPBE": -3.41}}, "with_the_guest_on_the_face_of_the_other_material": {"form": "added, on an atom of Ti that has come out through the N layer of the face of TiN", "r²SCAN": {"guest_to_neighbours_A": {"Ti": [1.76]}, "largest_move_of_the_host_A": 1.67, "guest_Bader_charge_e": -0.63, "change_in_work_function_eV": 0.04}}, "notes_on_the_results": {"doubts": ["Relaxed again without the guest, the host of the form on the Mo ends in another form, 1.38 eV below the clean parted cell in r²SCAN. The guest's energies there count from that host. If it takes that form only once the guest has gone, they're too high by as much.", "So its faces are metastable, and the value of a guest that disturbs them is unsure by up to about 1.4 eV."]}}, "structure": {"about": "The lowest form at the interface, relaxed in r²SCAN, in Å, from the guest outwards. The interface is normal to z.", "cell": [[7.276, 2.573, 0.0], [-1.819, 12.863, 0.0], [-0.276, -3.55, 21.373]], "atoms": "F 0.00 0.00 0.00; Mo 0.48 -1.27 -1.56; Mo -0.40 1.37 -1.53; N -1.45 -0.92 1.97; N -0.09 1.73 2.01; N 1.57 -0.93 1.99; Mo 1.36 2.51 0.74; Mo -2.90 -0.15 0.74; Mo 2.99 -0.15 0.74; Mo -1.28 -2.72 0.73; Mo -1.64 2.54 0.73; Mo -2.31 -1.30 -1.65; Mo 2.36 1.40 -1.62; Mo 1.78 -2.69 0.74; Ti 1.42 0.79 3.09; Ti 0.08 -1.70 3.09; Ti -1.45 0.78 3.12; Mo -3.09 1.36 -1.59; Mo 3.10 -1.29 -1.62; N 2.88 1.68 1.95; N -3.03 1.64 1.99; N 0.22 -3.48 1.94; Mo 1.35 0.05 -3.81; Mo -1.36 0.05 -3.82; Mo 1.29 -3.85 -1.59; N 0.02 -0.06 4.38; Mo -1.30 3.91 -1.60; Mo -1.43 -3.87 -1.61; Mo 1.43 3.94 -1.61; Mo -0.46 -2.53 -3.83; Ti -2.90 -1.76 3.19; Mo 0.47 2.61 -3.83; Ti -0.08 3.37 3.26; Ti 3.05 -1.78 3.18; N -2.78 -3.47 1.96; N 1.33 4.22 2.02; N -1.57 4.23 2.03; Mo -0.13 5.06 0.71; Mo 2.26 -2.55 -3.82; Mo -2.25 2.60 -3.83; N 3.19 -3.52 1.97; N -1.35 -2.63 4.36; N 1.40 2.50 4.43; Mo 0.31 -5.23 0.67; N 2.95 -0.06 4.39; N -2.92 -0.06 4.42; N -1.53 2.50 4.45; N 1.59 -2.63 4.37; Ti 2.86 3.37 3.27; Ti -1.28 -4.33 3.18; Ti -3.00 3.34 3.28; Mo -3.19 -2.54 -3.85; Mo 3.19 2.63 -3.85; Ti 1.65 -4.35 3.20; Mo 2.74 5.02 0.70; Mo 4.04 -3.86 -1.57; Mo -4.04 3.88 -1.58; Mo -2.56 -5.19 0.69; Ti -1.44 -0.94 5.63; Ti 1.53 -0.93 5.63; Ti -0.05 1.64 5.67; Mo -3.02 5.04 0.70; Mo 0.43 -1.24 -6.04; Mo 3.20 -5.26 0.68; Mo -0.44 1.33 -6.08; Mo 0.44 -5.12 -3.83; N -4.47 4.18 2.00; Mo -0.44 5.18 -3.83; N -1.18 -6.09 1.98; Ti 2.89 1.63 5.66; Mo -2.29 -1.24 -6.06; Mo 2.26 1.33 -6.07; Mo -0.48 -6.42 -1.57; Ti 0.14 -3.50 5.63; N 1.72 -6.08 2.00; Ti -2.98 1.62 5.72; Mo 0.47 6.44 -1.58; N -0.11 5.08 4.49; Mo -2.29 -5.13 -3.83; N 0.19 -5.21 4.42; Mo 2.29 5.18 -3.84; Ti 1.35 5.92 3.27; Mo 3.16 -1.24 -6.03; Mo -3.16 1.33 -6.08; N 0.07 -1.77 6.83; N 1.46 0.78 6.89; N -1.49 0.78 6.93; Mo -3.18 5.17 -3.82; Ti -2.80 -3.50 5.64; Mo 1.35 -3.82 -6.02; Ti 1.36 4.22 5.75; Mo -1.38 -3.82 -6.03; Ti -1.56 4.22 5.76; Mo -1.33 3.89 -6.06; N 2.81 5.07 4.47; Ti 3.08 -3.51 5.66; N -2.72 -5.22 4.41; Mo 1.39 3.90 -6.08; N 3.12 -5.22 4.44; N -2.88 -1.79 6.85; Ti 0.24 -6.93 3.27; N 3.01 -1.77 6.83; N -0.08 3.35 6.99; Ti 0.02 -0.09 8.10; Ti -2.69 -6.94 3.23; N -1.32 -4.34 6.84; Mo 4.09 -3.83 -6.01; N 2.86 3.35 6.96; Mo -4.07 3.89 -6.04; N 1.61 -4.34 6.87; N -3.01 3.35 6.99; Ti -4.48 4.20 5.73; Mo 1.38 0.03 -8.31; Ti -1.27 -6.08 5.69; Mo -1.34 0.02 -8.33; Ti 1.67 -6.08 5.71; Ti -1.36 -2.63 8.07; Ti 1.56 -2.60 8.04; Ti 2.98 -0.08 8.09; Ti -2.91 -0.11 8.14; Ti 1.42 2.48 8.16; Mo -0.46 -2.53 -8.26; Ti -1.53 2.53 8.22; Mo 1.36 7.74 -3.82; Mo 0.45 2.64 -8.37; Mo 0.47 6.46 -6.03; Mo 2.28 -2.51 -8.19; Mo -2.27 2.64 -8.33; N -1.22 -7.80 4.46; Mo -2.26 6.46 -6.02; Mo 4.10 0.02 -8.30; N 1.32 5.93 7.00; Mo 3.19 2.61 -8.37; N 1.49 -0.98 9.23; N -1.44 -1.04 9.27; N -0.04 1.50 9.38; Ti 0.14 -5.16 8.06; Ti -4.47 2.51 8.20; Mo 0.46 -5.12 -8.22; Ti -0.15 5.08 8.26; Mo -0.43 5.20 -8.32; N 0.22 -6.93 6.96; N 0.13 -3.42 9.29; N 2.85 1.47 9.39; Mo -2.27 -5.10 -8.22; Ti -2.79 -5.16 8.03; N -2.90 1.47 9.42; Ti 3.07 -5.18 8.09; Mo 2.28 5.22 -8.33; N -2.72 -6.93 6.91; Mo -3.18 5.17 -8.24; N -2.82 -3.49 9.23; N 1.50 4.08 9.46; N 3.09 -3.35 9.39; Mo -0.47 1.28 -10.48; N -1.69 4.31 9.59; Mo 0.40 -1.35 -10.59; Mo 2.21 1.26 -10.53; Mo -2.36 -1.40 -10.60; Mo -3.14 1.28 -10.49; Mo 1.45 -3.72 -10.34; Mo 3.22 -1.33 -10.56; N -1.31 -5.92 9.40; N 1.55 -5.89 9.44; Mo -1.22 -3.93 -10.52; Ti -1.27 -7.76 8.15; Mo 1.37 7.74 -8.23; Mo -1.20 3.98 -10.67; Mo 1.51 4.01 -10.65; Mo -2.36 6.38 -10.41; Mo 0.35 6.63 -10.64; Mo 3.24 6.56 -10.63; N -2.86 -8.46 9.48; Mo 2.26 9.03 -10.43"}, "run_times": ["relaxations with the learned potential PET-MAD, which propose the guest's sites, 4 runs (128 to 174 atoms): 80 to 549 s each on 16 vCPUs (AMD EPYC, Intel Xeon).", "r²SCAN relaxation, 3 runs (128 to 129 atoms): 215 to 326 s each on 8 vCPUs (AMD EPYC).", "r²SCAN relaxation, in which at least one calculation stopped for want of memory: 594 s on 8 vCPUs (AMD EPYC).", "r²SCAN relaxation, 10 runs (129 to 175 atoms): 245 to 1,858 s each on 16 vCPUs (AMD EPYC, Intel Xeon).", "r²SCAN single point, with a search for lower electronic states, in the DFT code, 3 runs (128 to 129 atoms): 343 to 412 s each on 16 vCPUs (AMD EPYC).", "PBEsol stresses of the perfect crystal, for its lattice, in the DFT code (1 atoms): 5 s on 16 vCPUs (AMD EPYC).", "PBEsol single point, with a search for lower electronic states, in the DFT code, 2 runs (128 atoms): 33 to 34 s each on one H200.", "RPBE stresses of the perfect crystal, for its lattice, in the DFT code (1 atoms): 4 s on 16 vCPUs (AMD EPYC).", "RPBE single point, with a search for lower electronic states, in the DFT code, 2 runs (128 atoms): 18 to 21 s each on one H200.", "r²SCAN relaxation, 20 runs (174 to 175 atoms): 15 to 38 s each on one H100.", "r²SCAN single point, with a search for lower electronic states, in the DFT code, 15 runs (174 to 175 atoms): 51 to 182 s each on one H100.", "PBEsol single point, with a search for lower electronic states, in the DFT code, 8 runs (174 to 175 atoms): 29 to 43 s each on one H100.", "RPBE single point, with a search for lower electronic states, in the DFT code, 8 runs (174 to 175 atoms): 29 to 61 s each on one H100."]}